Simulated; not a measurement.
{"step": "Ti(CH3CH(CH3)O)* + H* → Ti* + CH3CH(CH3)OH*", "face": "γ-TiAl(110)", "about": "Part of a network of reactions for the thermal atomic layer deposition of TiAl on itself. The slab was cut from the crystal at rev-vdW-DF2's lattice (a = 2.808, c = 4.064 Å), and is 8.4 Å thick, with its lowest 57% of atoms held and Al outermost. Its indices are those of the usual four-atom cell, whose a is √2 times that one. In rev-vdW-DF2 it had the lowest surface energy, by only 1 to 3%, of 8 endings of 5 low-index faces that aren't polar, each in its smallest cell, at chemical potentials midway between those of the film's equilibria with its two neighbouring solids. In rev-vdW-DF2's tests of this slab with Cl, CO and an adatom, a finer k-mesh than the energies' moved an energy of adsorption by up to 0.02 eV (1.3%), a wider cell (where the site was the same) by 0.02 eV (1.4%), and more held layers by 0.09 eV (6.0%), where the percentages are of those energies' mean size. The film is taken to be this form of the crystal, though it may grow in another, or be amorphous. The clean slab has no moment in rev-vdW-DF2, but r²SCAN+rVV10 has a magnetic state that is 5 meV an atom lower, which isn't used.", "method": "Plane-wave PAW DFT in our DFT code. rev-vdW-DF2 made the structures and vibrations, from starts that learned potentials proposed, and r²SCAN+rVV10, optB88-vdW and RPBE are single points on those structures. optB88-vdW is close kin to rev-vdW-DF2, so their agreement shows little, and RPBE has no dispersion, so it binds large fragments too weakly. A star marks what is adsorbed. Each fragment is alone in its cell on a clean face, where a film that grows is crowded and rough. Energies are electronic, with no zero-point energy unless they say so. The slab is Al48Ti36, with its lowest 48 atoms held, in a cell of 1.37 nm² by 27.5 Å, with a dipole correction. Its k-mesh is 2×2 shifted for structures and 3×3 for energies, which are extrapolated from a Gaussian smearing of 0.2 eV. Each energy had a search for lower electronic states. rev-vdW-DF2's also tested for a magnet, and the other methods have spin only where it found one. Wavenumbers are with the slab held still, so by the reduced mass the stretch of a bond to one of its atoms is too low, by up to about half where that atom is much the lighter. Reactants and products are each at their lowest found, and apart, from runs that aren't among those timed here. Atoms count as bonded within 1.22 times the sum of their covalent radii plus 0.1 Å, and hollows of different stacking aren't told apart.", "search": "The learned potential PET-MAD began 18 scans and 40 guesses with the bonds half made, and refined the lowest, which it also tried at 24 other places. Another learned potential climbed from 32 copies of the lowest tops. DFT tried 3 of the lowest paths, and a lower one may exist. Moves between sites and conformers are taken to be faster than the step. One calculator jumped between all these structures, which is the likely cause of any warning on its trajectory's energy.", "known_errors": ["Against 15 barriers of small molecules on Ru, Rh, Ir and NiAl, derived from measurements (three are those of functionals that match molecular beams, one of them RPBE), the mean absolute error was 0.41 eV (46% of the mean size) in rev-vdW-DF2, 0.50 (55%) in r²SCAN+rVV10, 0.35 (39%) in optB88-vdW and 0.16 (18%) in RPBE. On average rev-vdW-DF2 put the 7 from the gas 0.56 eV (77%) too low, the 5 splittings on the surface 0.29 eV (31%) too low and the 3 recombinations 0.28 eV (22%) too high. In rev-vdW-DF2, 29 differences between them of over 0.2 eV (0.87 on average) were 58% off, and 86% had the right sign. So rev-vdW-DF2 missed our pass mark (0.2 eV and 25%, with differences under 50% off and 85% right in sign). RPBE met it. Trends between faces are barely tested. No measured case had a halogen, a precursor or a large ligand, or was on Mo or a silicide.", "In all 26 whole reactions that were checked against tabulated enthalpies (of metal halides, carbonyls and RuO₄), all four methods put the way from the gaseous precursor to the film too far uphill, by a mean 1.6 to 1.9 eV a molecule (47% to 57% of the mean size). Their spread doesn't show this error, and how it's shared among the steps is unknown.", "A random 162 steps were searched again on PET-MAD alone, about three times as hard and from another seed. In rev-vdW-DF2 its top was over 0.1 eV lower (about 14% of a typical barrier) in 24, and that much higher in 11. Only 10 of the lower ones were converged saddles that lead to the products, and those were at most 0.5 eV lower.", "As a test of the program alone, VASP made r²SCAN+rVV10 single points on the same structures for 1099 steps of smaller fragments without spin. Its barriers differed from our DFT code's by a mean 0.004 eV (0.6% of their mean size), and by at most 0.03."], "outcome": "The top is a saddle that was converged on DFT's forces, with a negative curvature along its mode. DFT relaxations from its two sides gave the structures before and after it. Those could stop at 0.05 eV/Å, so either may be a shelf and no true minimum. It's the highest point of a path of several stages, not all of which DFT followed.", "top_above_the_reactants_eV": {"rev-vdW-DF2": 2.24, "r²SCAN+rVV10": 2.44, "optB88-vdW": 2.28, "RPBE": 1.88, "range": "0.56 eV, 25% of their mean size (0.20 eV without RPBE)"}, "reaction_energy_eV": {"rev-vdW-DF2": 1.87, "r²SCAN+rVV10": 1.98, "optB88-vdW": 1.92, "RPBE": 1.61, "range": "0.37 eV, 20% of their mean size (0.11 eV without RPBE)", "signs": "agree"}, "rates": {"about": "By transition-state theory, at kT/h over the highest in free energy of the top and the two sides, with no tunnelling, diffusion or count of equivalent paths. Where two fragments meet, a constant is per site, and is to be multiplied by both coverages. The adsorbate's atoms vibrate harmonically on a rigid slab, with imaginary modes and those under 50 cm⁻¹ raised to that, which understates the entropy of what is loosely bound.", "°C": [200, 300, 400], "forward": {"rev-vdW-DF2_zero_point_change_to_the_top_eV": 0.1, "rev-vdW-DF2_prefactor_over_the_top_at_300_°C_per_s": "3.5e+13", "log10_rate_constant_per_s": {"rev-vdW-DF2": [-11.4, -7.0, -3.9], "r²SCAN+rVV10": [-13.6, -8.8, -5.4], "optB88-vdW": [-11.9, -7.4, -4.2], "RPBE": [-7.6, -3.9, -1.3], "range": [6.0, 4.9, 4.1], "range_without_RPBE": [2.2, 1.8, 1.5]}}, "backward": {"rev-vdW-DF2_zero_point_change_to_the_top_eV": -0.02, "rev-vdW-DF2_prefactor_over_the_top_at_300_°C_per_s": "6.2e+12", "log10_rate_constant_per_s": {"rev-vdW-DF2": [9.0, 9.7, 10.2], "r²SCAN+rVV10": [8.1, 9.0, 9.6], "optB88-vdW": [9.2, 9.8, 10.3], "RPBE": [10.1, 10.6, 10.9], "range": [2.0, 1.6, 1.3], "range_without_RPBE": [1.1, 0.8, 0.7]}}}, "in_rev-vdW-DF2": {"apart": {"Ti(CH3CH(CH3)O)*": "Ti to 4 Al and 1 Ti; O to 1 Al", "H*": "H to 1 Al and 2 Ti", "Ti*": "Ti to 4 Al and 1 Ti", "CH3CH(CH3)OH*": "O to 1 Al"}, "along_the_path": {"before": {"eV_against_the_top_on_the_structures_mesh": -0.71, "parting_Ti1–O12_Å": 2.16, "forming_O12–H13_Å": 0.99, "bonded": "Ti to 4 Al and 1 Ti"}, "top": {"eV_against_the_top_on_the_structures_mesh": 0.0, "parting_Ti1–O12_Å": 3.45, "forming_O12–H13_Å": 0.99, "bonded": "Ti to 4 Al and 1 Ti"}, "after": {"eV_against_the_top_on_the_structures_mesh": -0.27, "parting_Ti1–O12_Å": 4.5, "forming_O12–H13_Å": 0.99, "bonded": "Ti to 4 Al and 1 Ti; O to 1 Al"}}, "at_the_top": {"bonds_to_the_slab_Å": {"Ti1–Ti(s)": [2.45], "Ti1–Al(s)": [2.73, 2.73, 2.76, 2.76]}, "own_bonds_Å": {"C2–C6": 1.52, "C6–C8": 1.52, "C6–O12": 1.45}, "bader_charge_e": 0.42, "bader_charges_e": {"Ti1": 0.52, "C2": 0.02, "C6": 0.47, "C8": 0.03, "O12": -1.12}, "work_function_eV": {"clean": 4.29, "with_it": 3.64}, "d_band_centre_of_the_bonded_atoms_when_clean_eV": 1.13, "moment_of_the_cell_μB": 0.59, "largest_move_of_a_slab_atom_Å": 0.12, "wavenumbers_cm-1": "59i 42 47 65 73 89 125 187 191 228 264 359 410 470 490 792 903 912 924 1063 1100 1149 1223 1312 1341 1359 1371 1426 1432 1441 1452 2881 2931 2946 2996 3006 3013 3025 3388", "structure_Å": "Ti1 0.00 0.00 1.04; C2 0.24 -5.08 3.60; H3 0.14 -5.52 4.60; H4 0.93 -5.71 3.01; H5 -0.75 -5.12 3.11; C6 0.76 -3.66 3.68; H7 0.04 -3.04 4.27; C8 2.14 -3.57 4.31; H9 2.49 -2.53 4.31; H10 2.11 -3.94 5.34; H11 2.85 -4.17 3.73; O12 0.88 -3.06 2.36; H13 0.07 -3.25 1.83; Ti(s) 0.00 0.06 -1.40; Al(s) 2.14 -1.33 -0.02; Al(s) -2.15 -1.35 0.02; Al(s) 2.11 1.45 0.03; Al(s) -2.13 1.45 0.03"}}, "doubts": ["Some of these results are doubtful; see the notes after them."], "notes_on_the_results": {"doubts": ["Ti(CH3CH(CH3)O)* has a moment, but r²SCAN+rVV10 would make the whole slab a magnet. So that method ran without spin, and its energy includes rev-vdW-DF2's change with spin, of -0.02 eV.", "Ti* has a moment, but r²SCAN+rVV10 would make the whole slab a magnet. So that method ran without spin, and its energy includes rev-vdW-DF2's change with spin, of -0.03 eV.", "The top has a moment, but r²SCAN+rVV10 would make the whole slab a magnet. So that method ran without spin, and its energy includes rev-vdW-DF2's change with spin, of -0.04 eV."]}, "run_times": ["a search for a fragment's poses with the learned potential PET-MAD (96 atoms): 716 s on 16 vCPUs (AMD EPYC).", "a search for a step's saddles with the learned potential PET-MAD (97 atoms): 2,717 s on 16 vCPUs (AMD EPYC).", "rev-vdW-DF2 search for a saddle and its ends in our DFT code, with the learned potential PET-MAD choosing the steps, 2 runs (97 atoms): 1,285 to 4,135 s each on 16 vCPUs (AMD EPYC, Intel Xeon).", "rev-vdW-DF2 relaxation of a slab in our DFT code (84 atoms): 24 s on 16 vCPUs (AMD EPYC).", "rev-vdW-DF2 single point on a slab in our DFT code, with a search for lower electronic states, 4 runs (84 to 97 atoms): 22 to 394 s each on 16 vCPUs (AMD EPYC, Intel Xeon).", "r²SCAN+rVV10 single point on a slab in our DFT code, with a search for lower electronic states, 2 runs (84 to 97 atoms): 122 to 198 s each on 16 vCPUs (AMD EPYC).", "optB88-vdW single point on a slab in our DFT code, with a search for lower electronic states, 2 runs (84 to 97 atoms): 37 to 503 s each on 16 vCPUs (AMD EPYC).", "RPBE single point on a slab in our DFT code, with a search for lower electronic states, 2 runs (84 to 97 atoms): 27 to 351 s each on 16 vCPUs (AMD EPYC).", "searches for saddles and their ends with a learned potential, and not DFT (97 atoms): 26 s on one shared H100.", "rev-vdW-DF2 force constants of an adsorbate by finite differences in our DFT code, 3 runs (97 atoms): 795 to 1,311 s each on 16 vCPUs (AMD EPYC, Intel Xeon)."]}